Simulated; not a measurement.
{"formula": "Ta6W5Cr", "space_group": "Immm", "property": "relaxed structure and formation energy", "method": {"name": "r²SCAN", "program": "dft", "known_error": "On magnetic metals in our tests, it missed measured formation enthalpies by 0.08 eV per atom and volumes by 2% on average. Its competing phases and elements may have used any of our builds. Put on one zero, their energies agreed within 0.13 meV per atom in nine of ten, but about one magnetic run in fifty ended in another state."}, "notes": ["A learned potential took the relaxation's first steps, and DFT finished it. No distortion of lower symmetry was looked for, except any that an order of spins or orbitals brings, so the crystal may be unstable against one.", "The values with spin–orbit coupling rest on a further run, with no atom moved and the spins started along c. All the others leave it out.", "The hull is built from a list of measured and predicted phases of these elements, in the same method. Most of those were relaxed by a learned potential and then loosely by DFT, which in a few left the potential's cell as it was.", "In our tests the cohesive energies of 22 transition metals missed by 0.4 eV per atom on average, and a compound carries its elements' errors in proportion.", "The states at the Fermi level are averaged over about 0.1 eV.", "A label such as Ta1 counts that element's sites, in the structure's order.", "The formation energy is relative to bcc Ta, bcc W and antiferromagnetic bcc Cr.", "Our list of phases has no other structure of this formula, so none was compared.", "r²SCAN puts the magnetic metals Cr, Fe and Co too low in energy beside many of their compounds, so one that has been made can seem unstable, most of all where that element is among its competing phases. In our tests, the formation energies of CoSb, Co₂P, Zr₂Co, HfCo₂, FeGe, FeSi and Cr₃Si lay about 0.1 to 0.2 eV per atom above measured ones, but those of Pt's alloys with Cr or Fe (CrPt₃, FePt, FePt₃ and Fe₃Pt) lay about as far below.", "r²SCAN can give a metal moments that are too large, or that the real one lacks, and can choose the wrong order."], "structure": {"cell": {"a": 4.546, "b": 6.427, "c": 13.668}, "sites": [["Ta", "4g", 0, 0.2487, 0], ["Ta", "8l", 0, 0.2506, 0.333], ["W", "2b", 0, 0.5, 0.5], ["W", "4i", 0, 0, 0.1669], ["W", "4j", 0.5, 0, 0.3362], ["Cr", "2c", 0.5, 0.5, 0]], "relaxed_in": "r²SCAN", "before_relaxation": {"source": "a calculated one from the Alexandria database", "space_group": "Immm", "cell": {"a": 4.552, "b": 6.464, "c": 13.667}, "sites": [["Ta", "4g", 0, 0.2546, 0], ["Ta", "8l", 0, 0.2477, 0.3351], ["W", "2b", 0, 0.5, 0.5], ["W", "4i", 0, 0, 0.1661], ["W", "4j", 0.5, 0, 0.3335], ["Cr", "2c", 0.5, 0.5, 0]]}}, "values": {"formation_energy_eV_per_atom": -0.06, "energy_above_hull_meV_per_atom": 31, "cohesive_energy_eV_per_atom": 7.65, "band_gap_eV": 0.0, "states_at_fermi_level_per_eV_per_atom": 0.58, "unenhanced_sommerfeld_coefficient_mJ_per_K2_per_mol_of_atoms": 1.36, "density_g_per_cm3": 17.11, "volume_Å3_per_atom": 16.64, "magnetic_order": "antiferromagnetic", "kind_of_order_is_decided_in_this_method": true, "net_moment_μB_per_formula_unit": 0.0, "formation_energy_with_spin_orbit_eV_per_atom": -0.057, "band_gap_with_spin_orbit_eV": 0.0, "states_at_fermi_level_with_spin_orbit_per_eV_per_atom": 0.59, "dimensions_of_bonding": 3, "is_polar": false, "nearest_neighbours_Å": {"Ta–W": 2.76, "Ta–Cr": 2.79}, "neighbours": {"Ta1": "6 W (2 at 2.76, 2 at 2.78 and 2 at 2.79 Å), 2 Cr at 2.79 Å and 6 Ta (1 at 3.20, 4 at 3.22 and 1 at 3.23 Å)", "Ta2": "7 W (3 at 2.78, 3 at 2.79 and 1 at 2.81 Å), 1 Cr at 2.79 Å and 6 Ta (3 at 3.21 and 3 at 3.22 Å)", "W1": "8 Ta (4 at 2.78 and 4 at 2.79 Å), 2 Cr at 3.21 Å and 4 W at 3.22 Å", "W2": "8 Ta (6 at 2.78 and 2 at 2.79 Å) and 6 W (2 at 3.21, 2 at 3.22 and 2 at 3.24 Å)", "W3": "8 Ta (2 at 2.76, 4 at 2.79 and 2 at 2.81 Å), 2 Cr at 3.19 Å and 4 W (2 at 3.21 and 2 at 3.24 Å)", "Cr": "8 Ta at 2.79 Å and 6 W (4 at 3.19 and 2 at 3.21 Å)"}, "lowest_mixture_of_other_formulas": [{"formula": "TaW", "space_group": "Imma", "share_of_atoms": 0.667, "formation_energy_eV_per_atom": -0.107, "structure_is_from": "OQMD"}, {"formula": "Ta2W", "space_group": "I4/mmm", "share_of_atoms": 0.25, "formation_energy_eV_per_atom": -0.079, "structure_is_from": "Alexandria"}, {"formula": "Cr", "share_of_atoms": 0.083}], "energy_above_that_mixture_meV_per_atom": 31}, "run_times": {"relaxation_and_ground_state": ["The learned potential PET-OMat, first guess at the structure, which DFT may not use (12 atoms): 6 s on 4 vCPUs (Intel Xeon).", "r²SCAN single point, 4 runs (12 atoms): from 8 s (160 k-points, light settings) to 14 s (192 k-points, spin-polarised, light settings) on 4 vCPUs (AMD EPYC), summing to 47 s.", "r²SCAN single point, 10 runs (spin-polarised): from 6 s (12 atoms, 240 k-points, light settings) to 83 s (24 atoms, 288 k-points) on 16 vCPUs, summing to 5.0 min.", "r²SCAN relaxation, 8 runs: from 11 s (12 atoms, 192 k-points, 6 steps) to 2.1 min (24 atoms, 288 k-points, spin-polarised, 4 steps) on 16 vCPUs (AMD EPYC), summing to 6.0 min.", "r²SCAN single point with band energies (24 atoms, 288 k-points, bands at 196 k-points, spin-polarised): 2.1 min on 16 vCPUs (AMD EPYC).", "r²SCAN single point with density of states (24 atoms, 54 k-points, 432-point k-mesh for the density of states, spin-polarised): 41 s on 16 vCPUs (AMD EPYC).", "r²SCAN+SOC single point with density of states (24 atoms, 54 k-points, 432-point k-mesh for the density of states): 2.0 min on 16 vCPUs (AMD EPYC).", "Together these used 4.3 vCPU-hours."]}}